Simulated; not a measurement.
{"formula": "CaY2Ag3", "space_group": "P-3m1", "property": "Bader charges", "method": {"name": "r²SCAN, with Bader's analysis of the density", "program": "our DFT code", "known_error": "In our tests on over 100 crystals, our DFT code's and VASP's mean charges of an element differed by 0.01 e in the median, and by about 0.3 e at most, in perchlorates, where our DFT code's match a calculation with all the electrons."}, "notes": ["Sites are numbered by element in the order of the structure's list, and are given only where an element's atoms differ by 0.05 e or more.", "A Bader charge is not an oxidation state: in a salt it's usually smaller, and in an alloy it also counts how the atoms share the space.", "Our own script averages the atoms' charges, and gives any maximum of the density on a bond between two like atoms of a non-metal or metalloid to those atoms.", "Electrons between the atoms, as in an electride, count as an atom's unless the density has a maximum there."], "caution": "The crystal's structure or ground state is in some doubt; see the notes after the results.", "values": {"mean_charges_e": {"Ca": 1.33, "Y": 1.59, "Ag": -1.5}, "charges_of_unlike_sites_e": {"Ag1": -1.52, "Ag2": -1.52, "Ag3": -1.46}, "mean_basin_volumes_Å3": {"Ca": 14.3, "Y": 17.6, "Ag": 31.6}}, "structure": {"cell": {"a": 5.14, "c": 12.623}, "sites": [["Ca", "2d", "1/3", "2/3", 0.1675], ["Y", "1a", 0, 0, 0], ["Y", "1b", 0, 0, 0.5], ["Y", "2d", "1/3", "2/3", 0.668], ["Ag", "2c", 0, 0, 0.2536], ["Ag", "2d", "1/3", "2/3", 0.4237], ["Ag", "2d", "1/3", "2/3", 0.9191]], "relaxed_in": "r²SCAN", "starting_structure": "a calculated one from the Alexandria database"}, "ground_state": {"method": "r²SCAN", "program": "our DFT code", "energy_above_hull_meV_per_atom": 17, "magnetic_order": "none"}, "notes_on_the_results": {"notes": ["The remaining notes are on the crystal's structure and ground state.", "Another structure of this formula, one from Alexandria in space group P4/mmm, lies 6 meV per atom below the crystal."]}, "run_times": {"this_property": ["Our DFT code, r²SCAN single point with Bader charges (12 atoms, 400 k-points): 66 s on 4 vCPUs (Intel Xeon)."]}}